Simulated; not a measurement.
{"series": "cyclo[CH2CH2CHCHCH2CHCHCH]* → cyclo[CCH2CH2CHCHCHCH2CH]* + H*, on the clean faces of conductors", "what_changes": "the face", "about": "These values are gathered from the members' own records, and the series may have further members that aren't given here. A pair of members is compared in the methods that have both. The methods disagree on it if two put it in opposite orders, each by more than any stated margin, and it's otherwise too close to tell if one is within that margin. Signs are counted likewise. A percentage is null where the mean size is within the margin. Agreement between methods doesn't show that they're right.", "quantities": [{"quantity": "the reaction's energy, in eV", "methods_and_checks": ["Plane-wave PAW DFT. rev-vdW-DF2 made the structures and vibrations, from starts that learned potentials proposed, and r²SCAN+rVV10, optB88-vdW and RPBE are single points on those structures. optB88-vdW is close kin to rev-vdW-DF2, so their agreement shows little, and RPBE has no dispersion, so it binds large fragments too weakly. A star marks what is adsorbed. Each fragment is alone in its cell on a clean face, where a film that grows is crowded and rough. Energies are electronic, with no zero-point energy unless they say so. Against 9 binding energies of H, O and small molecules on Ru, Rh and Ir, derived from measurements, the mean absolute error was 0.33 eV (29% of the mean size) in rev-vdW-DF2, 0.49 (43%) in r²SCAN+rVV10, 0.33 (29%) in optB88-vdW and 0.29 (25%) in RPBE. In rev-vdW-DF2, all of them were too strong. RPBE's error is mostly that of NH₃ and two alkanes, which it binds too weakly or not at all. In rev-vdW-DF2, 7 differences between them of over 0.2 eV (0.61 on average) were 25% off, and 100% had the right sign. So rev-vdW-DF2 missed our pass mark (0.2 eV and 25%, with differences under 50% off and 85% right in sign). Trends between faces are barely tested. No measured case had a halogen, a precursor or a large ligand, or was on Mo or a compound."], "members": [{"member": "Ir(100)", "rev-vdW-DF2": -0.13, "r²SCAN+rVV10": -0.22, "optB88-vdW": -0.08, "RPBE": -0.07}, {"member": "IrAl(110)", "rev-vdW-DF2": -0.26, "r²SCAN+rVV10": -0.32, "optB88-vdW": -0.14, "RPBE": -0.17}], "agreement": {"margin": 0.05, "all methods but RPBE": {"on_each_member's_sign": {"agree": 2, "disagree": 0}, "on_each_pair's_order": {"agree": 1, "disagree": 0}}, "all methods": {"on_each_member's_sign": {"agree": 2, "disagree": 0}, "on_each_pair's_order": {"agree": 1, "disagree": 0}}, "r²SCAN+rVV10 against rev-vdW-DF2": {"on_each_member's_sign": {"agree": 2, "disagree": 0}, "on_each_pair's_order": {"agree": 1, "disagree": 0}, "mean_difference": -0.075, "mean_absolute_difference_as_percent_of_the_mean_size": 38.5, "mean_absolute_difference_in_changes_between_members_as_percent_of_their_mean_size": 23.1}, "optB88-vdW against rev-vdW-DF2": {"on_each_member's_sign": {"agree": 2, "disagree": 0}, "on_each_pair's_order": {"agree": 1, "disagree": 0}, "mean_difference": 0.085, "mean_absolute_difference_as_percent_of_the_mean_size": 43.6, "mean_absolute_difference_in_changes_between_members_as_percent_of_their_mean_size": 53.8}, "RPBE against rev-vdW-DF2": {"on_each_member's_sign": {"agree": 2, "disagree": 0}, "on_each_pair's_order": {"agree": 1, "disagree": 0}, "mean_difference": 0.075, "mean_absolute_difference_as_percent_of_the_mean_size": 38.5, "mean_absolute_difference_in_changes_between_members_as_percent_of_their_mean_size": 23.1}}}, {"quantity": "the barrier, as the rise from the reactants to the highest of them, the top and the products, in eV", "methods_and_checks": ["Plane-wave PAW DFT. rev-vdW-DF2 made the structures and vibrations, from starts that learned potentials proposed, and r²SCAN+rVV10, optB88-vdW and RPBE are single points on those structures. optB88-vdW is close kin to rev-vdW-DF2, so their agreement shows little, and RPBE has no dispersion, so it binds large fragments too weakly. A star marks what is adsorbed. Each fragment is alone in its cell on a clean face, where a film that grows is crowded and rough. Energies are electronic, with no zero-point energy unless they say so. Against 15 barriers of small molecules on Ru, Rh, Ir and NiAl, derived from measurements (three are those of functionals that match molecular beams, one of them RPBE), the mean absolute error was 0.41 eV (46% of the mean size) in rev-vdW-DF2, 0.50 (55%) in r²SCAN+rVV10, 0.35 (39%) in optB88-vdW and 0.16 (18%) in RPBE. On average rev-vdW-DF2 put the 7 from the gas 0.56 eV (77%) too low, the 5 splittings on the surface 0.29 eV (31%) too low and the 3 recombinations 0.28 eV (22%) too high. In rev-vdW-DF2, 29 differences between them of over 0.2 eV (0.87 on average) were 58% off, and 86% had the right sign. So rev-vdW-DF2 missed our pass mark (0.2 eV and 25%, with differences under 50% off and 85% right in sign). RPBE met it. Trends between faces are barely tested. No measured case had a halogen, a precursor or a large ligand, or was on Mo or a silicide."], "members": [{"member": "Ir(100)", "rev-vdW-DF2": 0.56, "r²SCAN+rVV10": 0.53, "optB88-vdW": 0.7, "RPBE": 0.77}, {"member": "IrAl(110)", "rev-vdW-DF2": 0.43, "r²SCAN+rVV10": 0.38, "optB88-vdW": 0.59, "RPBE": 0.54}], "agreement": {"margin": 0.05, "all methods but RPBE": {"on_each_member's_sign": {"agree": 2, "disagree": 0}, "on_each_pair's_order": {"agree": 1, "disagree": 0}}, "all methods": {"on_each_member's_sign": {"agree": 2, "disagree": 0}, "on_each_pair's_order": {"agree": 1, "disagree": 0}}, "r²SCAN+rVV10 against rev-vdW-DF2": {"on_each_member's_sign": {"agree": 2, "disagree": 0}, "on_each_pair's_order": {"agree": 1, "disagree": 0}, "mean_difference": -0.04, "mean_absolute_difference_as_percent_of_the_mean_size": 8.1, "mean_absolute_difference_in_changes_between_members_as_percent_of_their_mean_size": 15.4}, "optB88-vdW against rev-vdW-DF2": {"on_each_member's_sign": {"agree": 2, "disagree": 0}, "on_each_pair's_order": {"agree": 1, "disagree": 0}, "mean_difference": 0.15, "mean_absolute_difference_as_percent_of_the_mean_size": 30.3, "mean_absolute_difference_in_changes_between_members_as_percent_of_their_mean_size": 15.4}, "RPBE against rev-vdW-DF2": {"on_each_member's_sign": {"agree": 2, "disagree": 0}, "on_each_pair's_order": {"agree": 1, "disagree": 0}, "mean_difference": 0.16, "mean_absolute_difference_as_percent_of_the_mean_size": 32.3, "mean_absolute_difference_in_changes_between_members_as_percent_of_their_mean_size": 76.9}}}]}